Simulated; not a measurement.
{"formula": "YZr2Ga6", "space_group": "P6/mmm", "property": "electric field gradients and quadrupole couplings", "method": {"name": "r²SCAN", "program": "dft", "known_error": "In our tests on 74 crystals, 83 quadrupole couplings of various elements lay typically 10% from the measured ones, and within 25% four times in five, though small ones can be far off."}, "notes": ["The gradients are for atoms at rest. Vzz is the tensor's principal value of largest size. A coupling is the size of eQVzz/h, for the isotope's tabulated quadrupole moment Q (Stone, IAEA, INDC(NDS)-0833, 2021)."], "caution": "Some of these results are doubtful; see the notes after them.", "structure": {"cell": {"a": 7.13, "c": 3.798}, "sites": [["Y", "1a", 0, 0, 0], ["Zr", "2c", "1/3", "2/3", 0], ["Ga", "6k", 0.3359, 0, 0.5]], "relaxed_in": "r²SCAN", "starting_structure": "a calculated one from the Alexandria database"}, "values": {"sites": {"Y": {"Vzz_1e21_V_per_m2": -1.04, "asymmetry": 0.0}, "Zr": {"Vzz_1e21_V_per_m2": -0.53, "asymmetry": 0.0, "isotope": "91Zr", "quadrupole_coupling_size_MHz": 2.26, "highest_NQR_line_MHz": 0.678}, "Ga": {"Vzz_1e21_V_per_m2": -1.14, "asymmetry": 0.61, "Vzz_axis": "at right angles to c (towards a neighbouring Ga)", "isotope": "69Ga", "quadrupole_coupling_size_MHz": 4.7, "highest_NQR_line_MHz": 2.49}}}, "ground_state": {"method": "r²SCAN", "program": "dft", "energy_above_hull_meV_per_atom": 65, "magnetic_order": "none"}, "notes_on_the_results": {"notes": ["By Löwdin's projections, Ga's p orbital along the axis of Vzz holds 0.79 electrons, and the two across it 0.82 each on average. These counts move charge from anions to cations, so they compare only between sites with like neighbours, and to about 0.03 electron. In our tests an imbalance of under 0.2 electron followed the gradient poorly.", "At Y and Zr, a coarser mesh of k-points may change the gradient by up to a quarter, or by 0.04 × 10²¹ V/m² where it is small."]}, "run_times": {"this_property": ["r²SCAN single point with electric field gradients (9 atoms, 3,168 k-points): 10 s on 16 vCPUs (AMD EPYC).", "r²SCAN single point with electric field gradients (9 atoms, 1,377 k-points): 22 s on 4 vCPUs (AMD EPYC).", "r²SCAN single point (9 atoms, 637 k-points): 19 s on 4 vCPUs (AMD EPYC).", "Together these used 5.4 vCPU-minutes."]}}